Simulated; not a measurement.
{"formula": "Gd4C2Br3", "space_group": "Pnma", "property": "altermagnetism and spin splitting", "method": {"name": "r²SCAN", "program": "dft", "known_error": "Its classing of a given order agreed with a second analysis for all 137 antiferromagnets in our tests, so it is as sure as the calculated order and structure."}, "notes": ["These values belong to the calculated collinear order, which may well not be the real one, and another order would have others.", "The remaining notes are on the crystal's structure and ground state.", "Without a U, r²SCAN can turn an insulating oxide or halide with moments into a metal.", "r²SCAN can choose the wrong magnetic order in a metal."], "caution": "The crystal's structure or ground state is in some doubt; see the notes after the results.", "values": {"is_altermagnet": false, "largest_spin_moment_within_a_sphere_μB": 7.06, "best_other_order_less_best_altermagnet_meV_per_magnetic_atom": -4.3}, "structure": {"cell": {"a": 10.9, "b": 3.737, "c": 20.598}, "sites": [["Gd", "4c", 0.1045, 0.25, 0.1704], ["Gd", "4c", 0.1291, 0.25, 0.7559], ["Gd", "4c", 0.1313, 0.25, 0.9206], ["Gd", "4c", 0.1363, 0.25, 0.3313], ["C", "4c", 0.3713, 0.25, 0.3447], ["C", "4c", 0.3807, 0.25, 0.749], ["Br", "4c", 0.3687, 0.25, 0.142], ["Br", "4c", 0.3699, 0.25, 0.5458], ["Br", "4c", 0.3848, 0.25, 0.9452]], "relaxed_in": "r²SCAN", "starting_structure": "a measured one from the Crystallography Open Database"}, "ground_state": {"method": "r²SCAN", "program": "dft", "energy_above_hull_meV_per_atom": 0, "magnetic_order": "antiferromagnetic", "kind_of_order_is_decided_in_this_method": false}, "notes_on_the_results": {"notes": ["In the calculated order, spins are parallel out to 3.88 Å, and opposed in all of the Gd3–Gd3 pairs at 4.73 Å and in none of the Gd1–Gd4 pairs at 5.01 Å. An element's sites are numbered as they come in the structure. The real crystal's pattern can be another.", "It isn't an altermagnet, since an inversion takes one spin's atoms to the other's, which makes the two spins' bands the same at every k-point. Of the orders that were searched, the best altermagnet lies 4.3 meV per Gd higher. That compares the best order of each sort on the structure and k-points of the search's rougher runs, and so leaves out what each gains by relaxing.", "The remaining notes are on the crystal's structure and ground state.", "The magnetic order is undecided, since the lowest states are too close to rank with confidence."]}}